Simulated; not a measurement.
{"formula": "Cs2PuI2Br4", "space_group": "C2/m", "property": "orbital make-up of the electronic states", "method": {"name": "r²SCAN+U (U = 1 eV on Pu), with Löwdin's projections of the states", "program": "dft", "known_error": "We haven't tested it with a U on an f shell, and without a U another choice of orbitals often changes a share by 10 to 60% of itself, and typically moves a centre by 0.1 eV, or by 0.3 for an early metal's d and 0.7 for a metal's p."}, "notes": ["The DFT code projects the states on free atoms' orbitals, made orthogonal by Löwdin's method, and our own script averages over energy, so counts and shares are approximate.", "A shell's centre is the mean energy of the middle 80% of its filled states, over all its element's atoms, and its marks are the means around their 10% and 90% points. Its count includes its share of the bonds, so a formally empty shell has one too.", "Energies are from the valence-band top, and states are counted down to −12 eV, or −17 for Cs 5p, Pu 6d, I 5p and Br 4p. A shell may have gaps between its marks, so its centre is a mean and needn't be a level. Weight in a distant band can pull a mark far out, and the centre too.", "The U lowers the filled states of the shell that it acts on and raises the empty ones, so these figures depend on its size.", "In reality the 5f states of Pu are much changed by spin–orbit coupling and by correlation, which are left out, so their figures are only a rough guide.", "The shares of the highest filled and the lowest empty state are means over any states that are degenerate with them. Those within 0.3 eV can differ, since a flatter band nearby can outweigh that state.", "The rest of the states lies in shells that aren't named, such as most elements' outer s, or in no orbital, as between the atoms. Most metals' empty p shells aren't projected on, so their neighbours' counts and shares take in part of that weight.", "The empty d shell of Cs isn't projected on, so the other atoms' shares take in part of that weight.", "The d shell of Pu is wide enough to take in part of the neighbours' states, so its weight in the filled states can be too high.", "These states are calculated without spin–orbit coupling, which would split Br 4p, Cs 5p and I 5p.", "The remaining notes are on the crystal's structure and ground state.", "r²SCAN+U can choose the wrong magnetic order, or give one to a crystal that really has none."], "caution": "The crystal's structure or ground state is in some doubt; see the notes after the results.", "structure": {"cell": {"a": 13.942, "b": 8.097, "c": 8.16, "beta": 124.23}, "sites": [["Cs", "4i", 0.2456, 0, 0.732], ["Pu", "2a", 0, 0, 0], ["I", "4i", 0.2606, 0, 0.2395], ["Br", "8j", 0.0128, 0.2377, 0.2542]], "relaxed_in": "r²SCAN+U (U = 1 eV on Pu)", "starting_structure": "a calculated one from the Alexandria database"}, "values": {"filled_shells": {"Cs 5p": {"electrons_per_atom": 6.0, "centre_eV": -7.04, "lower_mark_eV": -7.1, "upper_mark_eV": -7.0}, "Pu 6d": {"electrons_per_atom": 2.4, "centre_eV": null, "lower_mark_eV": null, "upper_mark_eV": -1.4}, "Pu 5f": {"electrons_per_atom": 4.9, "centre_eV": -1.81, "lower_mark_eV": -2.4, "upper_mark_eV": -0.5}, "I 5p": {"electrons_per_atom": 5.3, "centre_eV": -0.84, "lower_mark_eV": -2.0, "upper_mark_eV": -0.2}, "Br 4p": {"electrons_per_atom": 5.4, "centre_eV": -1.5, "lower_mark_eV": -2.5, "upper_mark_eV": -0.5}}, "shares_within_0.3_eV_of_the_valence_band_top_percent": {"I 5p": 60, "Br 4p": 31, "Pu 5f": 7, "the rest": 1}, "shares_within_0.3_eV_of_the_conduction_band_bottom_percent": {"Pu 5f": 79, "Br 4p": 11, "I 5p": 8, "the rest": 1}, "shares_of_the_highest_filled_state_percent": {"I 5p": 47, "Pu 5f": 28, "Br 4p": 23, "the rest": 1}, "shares_of_the_lowest_empty_state_percent": {"Pu 5f": 91, "Br 4p": 4, "I 5p": 4, "the rest": 1}}, "ground_state": {"method": "r²SCAN+U", "program": "dft", "energy_above_hull_meV_per_atom": 31, "magnetic_order": "antiferromagnetic"}, "notes_on_the_results": {"notes": ["Part of Pu 6d lies far down, among the s bands, which pull its lower mark down to −13.4 eV, and can pull its centre too, which comes out at −3.79 eV, so neither is given as a value.", "The highest energy at which Cs 5p holds most of the states is −6.96 eV, and the next band begins 3.85 eV above that.", "The remaining notes are on the crystal's structure and ground state.", "The crystal's relaxation began in space group I4/mmm with 9 atoms in the primitive cell, and didn't keep that symmetry.", "The ground state's moments on plutonium are the spins alone, without the orbital moments that spin–orbit coupling brings. The real moments on plutonium, and their order, may be quite different, or they may vanish.", "The electrons with a U may settle in several states, and this is the lowest that a search found in this cell. An order of f orbitals can distort a crystal far more here than it really does."]}, "run_times": {"this_property": ["r²SCAN+U single point with density of states (18 atoms, 48 k-points, 405-point k-mesh for the density of states, spin-polarised): 2.7 min on 16 vCPUs (AMD EPYC)."]}}